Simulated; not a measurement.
{"formula": "YCu2Si2", "space_group": "I4/mmm", "property": "plasma frequency and Fermi velocity", "method": {"name": "r²SCAN", "program": "The DFT code and BoltzTraP2 26.3.1", "known_error": "In our tests on 28 metals, its plasma frequencies missed the measured ones by 13% in the median and were mostly too high, most of all in the magnets Fe and FeSn, at 1.7 and 2.6 times the measured."}, "notes": ["BoltzTraP2 interpolated the bands from 625 irreducible k-points. The sums over the Fermi surface are at 300 K, without spin–orbit coupling. The plasma frequency is Drude's, unscreened. All electrons are taken to have one mean free path λ, which isn't calculated. Correlations that make electrons heavier are left out."], "structure": {"cell": {"a": 3.969, "c": 9.894}, "sites": [["Y", "2a", 0, 0, 0], ["Cu", "4d", 0, 0.5, 0.25], ["Si", "4e", 0, 0, 0.3813]], "relaxed_in": "r²SCAN", "starting_structure": "a calculated one from the Materials Project"}, "values": {"plasma_frequency_eV": 5.04, "rms_fermi_velocity_1e5_m_per_s": 8.0, "resistivity_times_mean_free_path_1e-16_ohm_m2": 16.0, "lowest_plasma_frequency_eV": 5.0, "highest_plasma_frequency_eV": 5.06, "resistivity_times_mean_free_path_along_best_axis_1e-16_ohm_m2": 14.2, "resistivity_times_mean_free_path_along_worst_axis_1e-16_ohm_m2": 17.0}, "ground_state": {"method": "r²SCAN", "program": "dft", "energy_above_hull_meV_per_atom": 0, "magnetic_order": "none"}, "notes_on_the_results": {"notes": ["The plasma frequency is 5.06 eV in the ab plane and 5.00 along c, with a root mean square of 5.04.", "The resistivity times λ is 17.0 × 10⁻¹⁶ Ω m² in the ab plane and 14.2 along c, with a harmonic mean of 16.0."]}, "run_times": {"this_property": ["r²SCAN single point with band energies, 4 runs (5 atoms, 576 k-points): from 5 s (bands at 100 k-points) to 14 s (bands at 320 k-points) on 4 vCPUs, summing to 44 s.", "r²SCAN single point with band energies (5 atoms, 576 k-points, bands at 625 k-points): 10 s on 16 vCPUs (AMD EPYC).", "BoltzTraP2, band interpolation and Boltzmann transport, 3 runs (5 atoms, 3 bands): from 5 s (100 irreducible k-points) to 5 s (625 irreducible k-points) on 4 vCPUs (AMD EPYC), summing to 15 s.", "Together these used 6.6 vCPU-minutes."]}}